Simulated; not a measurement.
{"material": "amorphous SiO₂/largely crystalline HfO₂ with an oxide layer of Mo, at 10.9×10¹⁴ cations/cm²", "family": "thinner and thicker dipole layers between amorphous silica and largely crystalline hafnia", "design": {"dopant": "Mo", "codopant": null, "share": 50, "cations": 12}, "added_cations_1e14_per_cm2": {"Mo": 10.88}, "method": "Learned potentials made this structure. NEP89 quenched the two films, and PET-MAD relaxed them, and then, with every mass set to 25 u, melted the middle of the stack at 5000 K, held it at 3200 K for 4.5 ps, cooled it to 1400 K in 9 ps and then to 100 K, and relaxed it. r²SCAN at 500 eV (PAW, Γ point, dipole correction) then relaxed it for up to 12 steps, towards 0.12 eV/Å. Atoms tagged 0 stayed where the potentials put them, and those tagged 2 moved as one body. The undoped stacks' and crystalline oxides' values were calculated beforehand in the DFT code, with the same PAW files. A threshold shift is the vacuum step of a blank, which is the same stack with a layer of HfO₂, less this stack's. The blank's layer has as many cations as this one. What HSE06 adds to the blank is taken from a blank with eight. No cell was tested for whether bonds still join the silica to the hafnia.", "check_against_measurements": "At this dose the method failed its check. With La, Al and Y, mean shifts from the blank were 0.37 V off, where predicting no shift gives 0.29, though the three came out in the measured order. From the stack with no layer, which wasn't the check's zero, they were 0.20 V off. The measured values were interpolated or scaled from other doses, and the other elements and quantities are unchecked at this one. No measured shift was compared for Mo.", "limits": "There is no silicon channel, gate metal or fixed charge, and the layer was put at the interface by hand. The potentials have no explicit long-range electrostatics. PET-MAD's energies favour large dipoles more than r²SCAN's do, so it probably exaggerates differences between layers. The slab's free faces can set its gap. The melt's height is fixed by an assumed volume for each oxide, which the added thickness mostly repeats.", "note": "This is one small glass. Its step scatters from glass to glass by 0.6 to 1.2 V, depending on the layer, so only the mean of many is a prediction. A state's shares are as the DFT code divides it among the atoms, and another division would give other shares.", "zero_of_the_shifts": "The blank only adds HfO₂ to HfO₂, which should shift nothing, yet its vacuum step lies 0.41 ± 0.05 V from that of the stack with no layer, for an unknown cause. So the zero of these shifts is unsure by about that much, and those from the blank were mostly more negative than the measured ones.", "threshold_shift_of_all_cells_V": {"mean": -0.455, "standard_error": 0.092, "cells": 126, "mean_from_the_stack_with_no_layer": -0.041}, "r2SCAN": {"vacuum_step_hafnia_less_silica_eV": 0.482, "slab_gap_eV": 0.664, "highest_filled_state_shares": {"O": 0.94, "Si": 0.0, "Hf": 0.06, "Mo": 0.0}, "lowest_empty_state_shares": {"O": 0.39, "Si": 0.03, "Hf": 0.0, "Mo": 0.58}, "threshold_shift_V": -2.09, "largest_force_left_eV_per_angstrom": 0.056, "dopants": {"Mo": {"effective_coordination_number": 4.03, "oxygen_bond_angstrom": 1.795, "share_of_its_oxygens_on_Si": 0.21, "share_of_its_oxygens_on_Hf": 0.38}}, "Si_O_Si_bridges": 43, "oxygens_on_one_Si": 10, "O_O_bonds": 0}, "structure_from_the_learned_potentials": {"cell_angstrom": [10.5, 10.5, 33.0], "elements": "O Si O O O O Si O O O Si O O O Si O O Si O Si O Si O O O Si O Si Si O Si Si O O O O Si O O O O O Si O O O O O Si Si Si Si O O O O O O O O Si O O Si Si Si O O Si O Si O Hf O O O Hf Hf Hf O O O Hf Hf O O O Hf Hf O O Hf O O O O Hf O O Hf Hf Hf O O O O O O Hf O Hf O O O O O Hf O Hf Hf O Hf O Hf O O O O O O Hf O Hf O O O O O Hf Hf O O O O O O Mo O Mo O O O O O Mo Mo O O O O O O O O Mo O O O O O O Mo O Mo Mo O Mo O Mo O O O O O O Mo O Mo O O O O", "tags": "101011110110010110111010100010111101110000100001001010100100000101101100222222211122122112121111122112221122211121212121212121212211221212111211111111111111111111111111111111111111111111111111", "positions_angstrom": [[4.557, 3.492, 11.596], [9.276, 6.598, 8.812], [1.006, 10.124, 9.754], [2.996, 5.014, 5.095], [7.262, 4.172, 11.105], [6.825, 1.583, 11.337], [8.623, 5.04, 11.276], [0.685, 0.08, 12.316], [1.563, 6.036, 6.826], [8.609, 6.308, 10.253], [0.055, 0.388, 10.84], [9.256, 2.443, 7.38], [2.486, 1.594, 8.82], [3.88, 4.46, 18.286], [8.118, 1.306, 7.269], [8.97, 0.143, 10.592], [4.457, 6.278, 14.731], [5.619, 5.34, 8.366], [5.518, 10.441, 15.664], [2.546, 0.213, 9.688], [7.025, 6.742, 14.51], [3.418, 9.474, 7.349], [2.074, 3.937, 10.889], [8.483, 7.932, 8.294], [2.941, 4.693, 13.284], [4.455, 5.193, 5.798], [5.246, 6.572, 5.436], [1.819, 4.564, 6.163], [5.852, 5.639, 14.205], [4.248, 5.209, 7.456], [3.01, 3.544, 12.157], [0.672, 3.447, 10.268], [8.414, 1.268, 16.092], [9.954, 4.252, 10.936], [0.328, 7.123, 8.759], [6.131, 2.503, 16.91], [2.222, 0.605, 12.588], [0.151, 10.303, 15.334], [0.644, 3.569, 8.667], [4.739, 2.2, 7.512], [10.146, 8.079, 6.385], [4.772, 8.794, 6.774], [6.562, 1.476, 12.961], [6.522, 4.073, 7.847], [7.016, 1.912, 6.235], [3.622, 9.763, 8.952], [6.17, 6.789, 7.894], [6.583, 9.749, 10.274], [5.922, 2.996, 6.756], [5.887, 7.631, 6.521], [7.48, 0.671, 10.17], [8.675, 8.676, 6.868], [0.389, 6.851, 17.051], [8.685, 10.321, 6.917], [0.329, 1.944, 10.654], [0.257, 4.085, 6.06], [2.465, 3.141, 6.684], [8.739, 5.564, 12.802], [2.119, 8.528, 7.202], [7.323, 1.287, 8.683], [10.026, 3.853, 7.513], [3.101, 0.407, 6.616], [5.366, 3.873, 5.496], [8.326, 6.896, 13.591], [0.922, 7.451, 7.265], [5.7, 4.614, 11.313], [9.556, 7.486, 14.467], [9.201, 5.213, 7.913], [2.969, 5.744, 14.489], [5.313, 5.376, 9.937], [3.167, 1.871, 7.364], [7.318, 8.254, 6.031], [9.707, 2.387, 26.375], [8.352, 9.391, 27.836], [3.102, 5.887, 27.845], [8.352, 5.887, 27.837], [9.72, 5.886, 26.368], [7.05, 4.134, 27.474], [9.72, 9.388, 26.367], [9.513, 5.845, 24.23], [4.92, 5.552, 20.4], [4.236, 9.491, 24.246], [1.805, 7.637, 27.475], [7.057, 7.638, 27.467], [4.234, 5.783, 24.174], [8.294, 0.651, 25.885], [5.902, 2.389, 27.903], [5.463, 5.767, 22.464], [0.404, 5.976, 22.637], [3.044, 4.13, 25.894], [5.311, 2.666, 20.041], [1.797, 0.639, 27.482], [1.689, 7.571, 22.19], [1.718, 6.125, 19.185], [1.35, 4.164, 22.336], [4.125, 10.008, 19.151], [0.168, 7.751, 19.181], [0.65, 2.387, 27.905], [5.573, 4.135, 26.09], [7.998, 4.053, 23.789], [2.811, 4.024, 23.823], [4.468, 5.888, 26.373], [0.324, 4.135, 26.092], [5.912, 5.892, 27.895], [7.538, 10.408, 18.752], [1.455, 0.683, 21.971], [3.056, 7.639, 25.891], [5.572, 0.641, 26.091], [4.455, 2.389, 26.382], [1.614, 2.267, 23.935], [7.889, 0.673, 23.763], [6.918, 5.906, 23.964], [5.913, 9.386, 27.897], [7.004, 2.409, 24.056], [5.582, 7.639, 26.079], [0.436, 9.2, 20.561], [7.05, 0.64, 27.474], [9.512, 2.533, 24.17], [4.467, 9.389, 26.375], [2.326, 10.096, 20.364], [3.093, 2.39, 27.863], [2.98, 7.665, 23.753], [8.294, 4.128, 25.886], [0.194, 2.416, 22.5], [0.66, 5.891, 27.899], [9.623, 7.712, 22.499], [3.101, 9.39, 27.847], [4.067, 2.316, 24.268], [0.324, 0.642, 26.092], [3.042, 0.651, 25.896], [8.153, 7.538, 23.816], [1.677, 9.445, 23.97], [1.799, 4.134, 27.481], [8.344, 2.389, 27.854], [9.351, 4.271, 22.149], [0.334, 7.638, 26.082], [2.505, 3.264, 20.039], [8.307, 7.64, 25.881], [0.142, 9.463, 22.654], [2.932, 0.644, 23.76], [9.336, 9.428, 24.302], [0.66, 9.385, 27.898], [9.384, 0.661, 22.393], [6.099, 9.028, 20.711], [10.328, 9.404, 17.92], [10.411, 1.578, 17.681], [0.943, 2.455, 18.877], [8.196, 9.148, 16.467], [8.226, 5.348, 20.847], [5.732, 5.618, 12.57], [3.757, 10.268, 21.874], [3.064, 0.369, 11.205], [6.185, 4.238, 14.841], [1.775, 5.923, 24.113], [3.778, 8.821, 17.882], [9.662, 0.061, 16.663], [2.02, 1.01, 19.047], [5.647, 8.321, 17.786], [5.042, 1.635, 13.523], [9.942, 6.162, 20.501], [7.593, 2.26, 13.841], [1.207, 3.929, 17.863], [10.42, 2.609, 20.276], [2.378, 2.213, 12.833], [4.193, 3.876, 20.339], [5.0, 8.245, 12.16], [3.426, 6.982, 17.37], [6.944, 4.32, 21.955], [7.962, 7.96, 12.382], [1.842, 6.925, 14.216], [8.395, 3.98, 16.539], [4.176, 0.719, 14.963], [2.908, 10.33, 13.823], [5.51, 9.542, 22.204], [7.399, 8.88, 18.059], [8.531, 7.759, 18.886], [2.542, 5.427, 17.806], [6.902, 9.116, 23.537], [7.322, 2.91, 15.794], [2.197, 8.549, 18.933], [4.134, 4.067, 22.233], [10.325, 4.94, 15.034], [7.309, 6.758, 21.523], [7.714, 4.85, 19.336], [4.646, 7.658, 22.465], [0.376, 6.484, 15.318], [3.245, 9.671, 16.495], [6.498, 8.938, 11.917], [6.691, 10.274, 13.074], [6.28, 0.636, 22.368], [3.508, 1.893, 15.971], [2.284, 5.184, 15.864]]}, "structure_after_r2SCAN": {"cell_angstrom": [10.5, 10.5, 33.0], "elements": "O Si O O O O Si O O O Si O O O Si O O Si O Si O Si O O O Si O Si Si O Si Si O O O O Si O O O O O Si O O O O O Si Si Si Si O O O O O O O O Si O O Si Si Si O O Si O Si O Hf O O O Hf Hf Hf O O O Hf Hf O O O Hf Hf O O Hf O O O O Hf O O Hf Hf Hf O O O O O O Hf O Hf O O O O O Hf O Hf Hf O Hf O Hf O O O O O O Hf O Hf O O O O O Hf Hf O O O O O O Mo O Mo O O O O O Mo Mo O O O O O O O O Mo O O O O O O Mo O Mo Mo O Mo O Mo O O O O O O Mo O Mo O O O O", "tags": "101011110110010110111010100010111101110000100001001010100100000101101100222222211122122112121111122112221122211121212121212121212211221212111211111111111111111111111111111111111111111111111111", "positions_angstrom": [[4.592, 3.504, 11.576], [9.276, 6.598, 8.812], [1.009, 10.15, 9.767], [2.996, 5.014, 5.095], [7.31, 4.159, 11.075], [6.812, 1.571, 11.342], [8.653, 5.052, 11.276], [0.71, 0.129, 12.325], [1.563, 6.036, 6.826], [8.603, 6.32, 10.248], [0.068, 0.423, 10.861], [9.256, 2.443, 7.38], [2.486, 1.594, 8.82], [4.043, 4.605, 18.233], [8.118, 1.306, 7.269], [8.985, 0.165, 10.601], [4.5, 6.342, 14.644], [5.619, 5.34, 8.366], [5.701, 10.8, 15.679], [2.553, 0.218, 9.703], [7.076, 6.644, 14.56], [3.418, 9.474, 7.349], [2.125, 3.94, 10.838], [8.483, 7.932, 8.294], [2.969, 4.749, 13.223], [4.455, 5.193, 5.798], [5.246, 6.572, 5.436], [1.819, 4.564, 6.163], [5.87, 5.598, 14.192], [4.248, 5.209, 7.456], [3.045, 3.57, 12.132], [0.699, 3.468, 10.27], [8.464, 1.408, 16.214], [10.017, 4.325, 10.929], [0.328, 7.123, 8.759], [6.219, 2.74, 17.068], [2.254, 0.642, 12.612], [0.169, 10.469, 15.277], [0.644, 3.569, 8.667], [4.739, 2.2, 7.512], [10.146, 8.079, 6.385], [4.772, 8.794, 6.774], [6.497, 1.446, 12.968], [6.522, 4.073, 7.847], [7.016, 1.912, 6.235], [3.622, 9.763, 8.952], [6.17, 6.789, 7.894], [6.632, 9.726, 10.268], [5.922, 2.996, 6.756], [5.887, 7.631, 6.521], [7.487, 0.67, 10.184], [8.675, 8.676, 6.868], [0.466, 6.815, 17.037], [8.685, 10.321, 6.917], [0.304, 1.98, 10.649], [0.257, 4.085, 6.06], [2.465, 3.141, 6.684], [8.77, 5.562, 12.799], [2.119, 8.528, 7.202], [7.323, 1.287, 8.683], [10.026, 3.853, 7.513], [3.101, 0.407, 6.616], [5.366, 3.873, 5.496], [8.356, 6.869, 13.632], [0.922, 7.451, 7.265], [5.75, 4.609, 11.305], [9.587, 7.468, 14.488], [9.201, 5.213, 7.913], [3.01, 5.815, 14.42], [5.345, 5.38, 9.934], [3.167, 1.871, 7.364], [7.318, 8.254, 6.031], [9.876, 2.35, 26.335], [8.521, 9.353, 27.796], [3.27, 5.849, 27.806], [8.52, 5.849, 27.797], [9.888, 5.848, 26.329], [7.219, 4.097, 27.435], [9.888, 9.351, 26.327], [9.681, 5.804, 24.181], [5.106, 5.596, 20.363], [4.416, 9.469, 24.192], [1.974, 7.599, 27.436], [7.226, 7.6, 27.427], [4.4, 5.736, 24.125], [8.462, 0.613, 25.846], [6.071, 2.352, 27.864], [5.651, 5.753, 22.462], [0.594, 5.954, 22.606], [3.212, 4.092, 25.855], [5.492, 2.749, 19.907], [1.966, 0.601, 27.443], [1.894, 7.562, 22.134], [1.914, 6.226, 19.166], [1.54, 4.129, 22.293], [4.255, 9.981, 19.131], [0.268, 7.78, 19.157], [0.818, 2.35, 27.865], [5.741, 4.097, 26.051], [8.172, 4.013, 23.76], [2.99, 3.987, 23.787], [4.636, 5.85, 26.333], [0.492, 4.097, 26.052], [6.08, 5.855, 27.855], [7.609, 10.499, 18.849], [1.634, 0.665, 21.925], [3.225, 7.602, 25.851], [5.74, 0.604, 26.051], [4.624, 2.351, 26.342], [1.779, 2.232, 23.902], [8.065, 0.633, 23.722], [7.077, 5.861, 23.949], [6.082, 9.348, 27.857], [7.173, 2.369, 23.987], [5.751, 7.601, 26.039], [0.577, 9.187, 20.523], [7.219, 0.602, 27.434], [9.682, 2.507, 24.124], [4.636, 9.351, 26.335], [2.474, 10.081, 20.345], [3.262, 2.352, 27.824], [3.159, 7.651, 23.715], [8.463, 4.091, 25.847], [0.371, 2.388, 22.478], [0.829, 5.853, 27.86], [9.824, 7.677, 22.474], [3.27, 9.353, 27.807], [4.239, 2.284, 24.2], [0.492, 0.604, 26.052], [3.211, 0.613, 25.856], [8.33, 7.495, 23.778], [1.845, 9.418, 23.938], [1.968, 4.097, 27.442], [8.513, 2.352, 27.815], [9.537, 4.265, 22.096], [0.503, 7.6, 26.042], [2.686, 3.317, 19.944], [8.476, 7.602, 25.842], [0.311, 9.437, 22.639], [3.115, 0.615, 23.732], [9.494, 9.396, 24.249], [0.828, 9.347, 27.858], [9.566, 0.638, 22.353], [6.228, 8.966, 20.623], [10.441, 9.471, 17.84], [10.618, 1.663, 17.626], [1.155, 2.517, 18.87], [8.25, 9.3, 16.542], [8.398, 5.345, 20.825], [5.812, 5.621, 12.547], [3.934, 10.222, 21.824], [3.079, 0.39, 11.21], [6.074, 4.152, 14.771], [1.945, 5.906, 24.064], [3.888, 8.873, 17.803], [9.779, 0.202, 16.676], [2.16, 1.023, 19.051], [5.749, 8.408, 17.715], [4.964, 1.61, 13.444], [10.112, 6.172, 20.432], [7.544, 2.17, 13.876], [1.381, 4.004, 17.821], [10.602, 2.628, 20.236], [2.377, 2.26, 12.802], [4.381, 3.939, 20.288], [5.017, 8.15, 12.032], [3.506, 7.086, 17.236], [7.127, 4.306, 21.897], [7.954, 7.944, 12.437], [1.869, 6.972, 14.15], [8.355, 4.19, 16.325], [4.197, 0.79, 15.043], [2.931, 10.388, 13.847], [5.689, 9.5, 22.139], [7.484, 8.988, 18.126], [8.661, 7.863, 18.894], [2.654, 5.495, 17.764], [7.063, 9.06, 23.479], [7.324, 2.954, 15.822], [2.281, 8.628, 18.794], [4.316, 4.05, 22.167], [10.435, 4.915, 14.977], [7.517, 6.764, 21.543], [7.867, 4.897, 19.302], [4.845, 7.632, 22.45], [0.448, 6.463, 15.298], [3.438, 9.819, 16.404], [6.502, 8.896, 11.898], [6.589, 10.23, 13.054], [6.506, 0.569, 22.277], [3.59, 2.101, 15.906], [2.345, 5.267, 15.804]]}, "run_times": ["melt and quench of 2 cells with the learned potential PET-MAD, 64 runs (192 atoms): 2,609 to 7,186 s each on 4 vCPUs (AMD EPYC, Intel Xeon).", "r²SCAN relaxation, 127 runs (192 atoms): 134 to 1,825 s each on 16 vCPUs (AMD EPYC, Intel Xeon).", "HSE06 single point, 4 runs (192 atoms): 673 to 874 s each on 16 vCPUs (AMD EPYC)."]}